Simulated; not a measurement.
{"formula": "CH7N3O4S", "space_group": "P2_1/c", "property": "effective masses", "method": {"name": "r²SCAN+rVV10 without spin–orbit coupling or phonons, as the bare bands' conductivity masses, averaged over each edge's carriers at 300 K", "program": "The DFT code and BoltzTraP2 26.3.1"}, "notes": ["A carrier's mass is the harmonic mean over directions.", "The distance to the next band is the least at one k-point, among the states within 0.1 eV of the edge.", "Values are capped at 50 mₑ. A heavier mass is only rough, and the interpolation's noise can make it far too light.", "Coordinates of k are in the reciprocal axes of the conventional cell.", "The remaining notes are on the crystal's structure and ground state.", "In a crystal of molecules, the gap in r²SCAN+rVV10 was typically 35 to 45% narrower than by G₀W₀ in our tests."], "caution": "Some of these results are doubtful; see the notes after them.", "values": {"electron_mass_mₑ": 3.0, "electron_masses_by_direction_mₑ": {"at 3° from a": 1.9, "along b": 3.1, "at 3° from the normal to the ab plane": 6.3}, "electron_density_of_states_mass_mₑ": 4.9, "effective_density_of_conduction_states_at_300_K_per_cm3": 2.7e+20, "conduction_bottom_at": "near k = (0, 0.42, 0)", "distance_to_the_next_conduction_band_eV": 0.0, "hole_mass_mₑ": 16, "hole_masses_by_direction_mₑ": {"along a": 7.0, "along b": 26, "normal to the ab plane": "over 50"}, "hole_density_of_states_mass_mₑ": 17, "effective_density_of_valence_states_at_300_K_per_cm3": 1.8e+21, "valence_top_at": "zone-boundary point k = (0, 0.5, 0.5)", "distance_to_the_next_valence_band_eV": 0.0}, "structure": {"cell": {"a": 8.076, "b": 4.838, "c": 16.404, "beta": 119.97}, "sites": [["C", "4e", 0.1564, 0.0621, 0.3796], ["H", "4e", -0.0145, 0.1077, 0.82], ["H", "4e", 0.0724, 0.5513, 0.1007], ["H", "4e", 0.0948, 0.7185, 0.9517], ["H", "4e", 0.1933, 0.114, 0.813], ["H", "4e", 0.3696, 0.7181, 0.9451], ["H", "4e", 0.4018, 0.48, 0.8744], ["H", "4e", 0.3974, 0.1273, 0.7045], ["O", "4e", 0.22, 0.601, 0.6427], ["O", "4e", 0.3225, 0.5196, 0.5272], ["O", "4e", 0.3673, 0.1671, 0.6378], ["O", "4e", 0.4423, 0.0912, 0.8083], ["N", "4e", 0.0491, 0.5456, 0.9119], ["N", "4e", 0.0957, 0.2164, 0.8232], ["N", "4e", 0.3193, 0.5594, 0.8988], ["S", "4e", 0.3641, 0.4891, 0.6235]], "relaxed_in": "r²SCAN+rVV10", "starting_structure": "a measured one from the Crystallography Open Database"}, "ground_state": {"method": "r²SCAN+rVV10", "program": "dft", "energy_above_hull_meV_per_atom": 40, "magnetic_order": "none"}, "notes_on_the_results": {"notes": ["The valence band comes within 0.02 eV of its top at a point near k = (0, 0.42, 0) too.", "Holes, whose edge lies at the zone-boundary point k = (0, 0.5, 0.5): 6.95 mₑ along a, 25.9 along b and 300 normal to the ab plane, with a harmonic mean of 16.1. Their band comes within 0.02 eV of that edge at a point near k = (0, 0.42, 0), where the gap counts as direct. Their density-of-states mass, with all bands and valleys, is 17.0 mₑ. Two bands meet at the edge, to within 5 meV.", "The remaining notes are on the crystal's structure and ground state.", "Its volume ends 7% smaller than in the measured structure from which it began. The calculation leaves out thermal and zero-point expansion."], "on_the_method": {"known_error": "We have no test on crystals of molecules or on bands as narrow as its holes', whose masses depend strongly on the functional, and whose real carriers often hop as small polarons."}}, "run_times": {"this_property": ["r²SCAN+rVV10 single point with band energies, 6 runs (64 atoms, 24 k-points): from 14 s (bands at 2 k-points) to 1.7 min (bands at 262 k-points) on 16 vCPUs, summing to 4.2 min.", "BoltzTraP2, band interpolation and Boltzmann transport (64 atoms, 16 bands, 493 irreducible k-points): 5 s on 4 vCPUs (AMD EPYC).", "Together these used 68 vCPU-minutes."]}}